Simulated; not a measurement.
{"formula": "Rh3Zn2Sn", "space_group": "P-3m1", "property": "electric field gradients and quadrupole couplings", "method": {"name": "r²SCAN", "program": "dft", "known_error": "In our tests on 74 crystals, 83 quadrupole couplings of various elements lay typically 10% from the measured ones, and within 25% four times in five, though small ones can be far off."}, "notes": ["The gradients are for atoms at rest. Vzz is the tensor's principal value of largest size. A coupling is the size of eQVzz/h, for the isotope's tabulated quadrupole moment Q (Stone, IAEA, INDC(NDS)-0833, 2021). A site's number counts its element's sites in the structure's order.", "Spin–orbit coupling is left out, which can move the gradients at and beside Sn. In our tests it moved some heavy elements' by next to nothing, and Bi's in Bi₂Se₃ by over half."], "caution": "Some of these results are doubtful; see the notes after them.", "values": {"sites": {"Rh1": {"Vzz_1e21_V_per_m2": 2.72, "asymmetry": 0.0}, "Rh2": {"Vzz_1e21_V_per_m2": -1.54, "asymmetry": 0.0}, "Zn": {"Vzz_1e21_V_per_m2": 0.2, "asymmetry": 0.0, "Vzz_axis": "along c (towards a neighbouring Rh)", "isotope": "67Zn", "quadrupole_coupling_size_MHz": 0.585, "highest_NQR_line_MHz": 0.176}, "Sn": {"Vzz_1e21_V_per_m2": 0.8, "asymmetry": 0.0}}}, "structure": {"cell": {"a": 4.328, "c": 5.324}, "sites": [["Rh", "1a", 0, 0, 0], ["Rh", "2d", "1/3", "2/3", 0.3332], ["Zn", "2d", "1/3", "2/3", 0.8494], ["Sn", "1b", 0, 0, 0.5]], "relaxed_in": "r²SCAN", "starting_structure": "a guess, made by putting other elements into another crystal's structure, and relaxing or resizing it with learned potentials"}, "ground_state": {"method": "r²SCAN", "program": "dft", "energy_above_hull_meV_per_atom": 0, "magnetic_order": "none"}, "notes_on_the_results": {"notes": ["At Rh1, Rh2 and Sn, a coarser mesh of k-points may change the gradient by up to a quarter, or by 0.04 × 10²¹ V/m² where it is small."]}, "run_times": {"this_property": ["r²SCAN single point with electric field gradients (6 atoms, 5,808 k-points): 14 s on 16 vCPUs (AMD EPYC).", "r²SCAN single point with electric field gradients (6 atoms, 2,304 k-points): 14 s on 4 vCPUs (AMD EPYC).", "Together these used 4.7 vCPU-minutes."]}}